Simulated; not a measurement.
{"formula": "SrBiCuTe3", "space_group": "P2_1/m", "property": "refractive index and optical absorption", "method": {"name": "r²SCAN with spin–orbit coupling, by independent particles, with the shift that would give HSE06's gap without the coupling, and without excitons, local fields or phonons", "program": "dft", "known_error": "In our tests it missed 15 measured gaps of compounds of Tl, Pb or Bi by 0.4 eV on average, mostly too low, and eight refractive indices were 4% too high."}, "notes": ["Each transition is smeared by 0.1 eV, which limits how well an onset is placed.", "The remaining notes are on the crystal's structure and ground state.", "The ground state's two gaps alone don't show whether spin–orbit coupling has inverted the bands.", "r²SCAN+rVV10 puts Cu's and Ag's filled d levels too high, so such a compound's gap is typically 0.6 to 1.1 eV too narrow, and can close.", "With spin–orbit coupling a gap in r²SCAN+rVV10 is usually too narrow, unless the bands are inverted, so it needn't be nearer the real one than the gap without."], "caution": "Some of these results are doubtful; see the notes after them.", "structure": {"cell": {"a": 9.315, "b": 4.356, "c": 9.525, "beta": 102.33}, "sites": [["Sr", "2e", 0.1707, 0.25, 0.2459], ["Bi", "2e", 0.6636, 0.25, 0.1532], ["Cu", "2e", 0.0657, 0.25, 0.5653], ["Te", "2e", 0.1057, 0.25, 0.8684], ["Te", "2e", 0.5696, 0.25, 0.8191], ["Te", "2e", 0.7808, 0.25, 0.4834]], "relaxed_in": "r²SCAN+rVV10", "starting_structure": "a calculated one from the Alexandria database"}, "values": {"refractive_index_at_long_wavelengths": 3.64, "electronic_permittivity": 13.2, "refractive_index_at_589_nm": 4.34, "refractive_index_at_589_nm_by_polarisation": {"along b": 4.16, "at 5° from a": 4.24, "nearly perpendicular to the ab plane": 4.63}, "birefringence_at_long_wavelengths": 0.295, "birefringence_at_589_nm": 0.469, "abbe_number": null, "onset_of_direct_absorption_at_1_per_μm_eV": 0.82, "onset_above_band_gap_eV": 0.24, "onset_of_direct_absorption_at_10_per_μm_eV": 1.65, "direct_absorption_at_589_nm_per_μm": 29, "efficiency_of_an_ideal_solar_cell_0.5_μm_thick_by_direct_absorption_percent": 15.8}, "ground_state": {"method": "r²SCAN+rVV10", "program": "dft", "energy_above_hull_meV_per_atom": 53, "magnetic_order": "none"}, "notes_on_the_results": {"notes": ["Every transition is moved up by 0.46 eV, which without the coupling would make the least direct gap 1.30 eV, as in HSE06. The coupling narrows r²SCAN's least direct gap by 0.68 eV, to 0.15 eV, which the shift makes 0.62 eV. It narrows r²SCAN's band gap by 0.68 eV, and the same change turns the 1.26 eV in HSE06 into 0.58 eV.", "Some polarisation reaches 1 per μm at 0.62 eV, and at 1.18 eV all of them do, a spread of 0.56 eV. The first polarisation lies at 39° from a and the last at 22° from a, 60° apart. In between, the strongest absorption falls back to 1.1 per μm, at 0.74 eV.", "Up to 8 eV, the mean ε₂, smoothed by 0.1 eV, has peaks of 13 at 2.2 eV and 16 at 3.8 eV.", "Light of 589 nm lies above the direct gap, so the index there is the real part of a complex one, which we haven't tested and which can change fast with the wavelength. The mean index doesn't rise from 656 nm to 486, where it is 4.21 and 3.60, so it has no Abbe number.", "Sunlight (AM1.5G) offers 63.4 mA/cm² above the band gap of 0.58 eV, of which a film 500 nm thick on a mirror, with no reflection at its front, absorbs 55.9. With only the radiative loss of a perfect absorber with that gap, a film's efficiency would be 15.8%. That is as uncertain as the absorption near the edge.", "Without the coupling, by the same functional and shift, absorption would reach 1 per μm at 1.83 eV, which is 0.57 eV above its band gap of 1.26 eV; at 589 nm the absorption would be 4.2 per μm and the index 4.18; a film's efficiency would be 18.8%.", "The shift exceeds the unshifted direct gap with the coupling, so the strength of the absorption near the edge is uncertain."]}, "run_times": {"this_property": ["r²SCAN single point, 2 runs (12 atoms): 9 s (24 k-points) and 24 s (100 k-points) on 4 vCPUs (AMD EPYC).", "r²SCAN single point with band energies, 2 runs (12 atoms, 72 k-points): 11 s (bands at 28 k-points) and 23 s (bands at 125 k-points) on 16 vCPUs (AMD EPYC).", "HSE06 single point with band energies (12 atoms, 48 k-points, bands at 4 k-points): 29 s on 32 vCPUs (AMD EPYC).", "HSE06 single point (12 atoms, 48 k-points): 24 s on 32 vCPUs (AMD EPYC).", "r²SCAN+SOC single point with band energies (12 atoms, 36 k-points, with a search for the band edges over many further k-points): 21 s on 16 vCPUs (AMD EPYC).", "r²SCAN+SOC ground state and band symmetries (12 atoms, 96 k-points): 3.3 min on 16 vCPUs (AMD EPYC).", "r²SCAN+SOC single point with independent-particle optics (12 atoms, 80 k-points, 640-point k-mesh for the optics, 336 bands): 11 min on 16 vCPUs (AMD EPYC).", "r²SCAN single point with independent-particle optics (12 atoms, 80 k-points, 640-point k-mesh for the optics, 168 bands): 71 s on 16 vCPUs (AMD EPYC).", "r²SCAN single point with independent-particle optics (12 atoms, 80 k-points, 168 bands, k·p interpolation between the k-points): 2.3 min on 4 vCPUs (AMD EPYC).", "Together these used 5.0 vCPU-hours."]}}